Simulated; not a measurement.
{"formula": "Sr8PdPtAu2", "space_group": "P2/m", "property": "plasma frequency and Fermi velocity", "method": {"name": "r²SCAN", "program": "The DFT code and BoltzTraP2 26.3.1", "known_error": "In our tests on 28 metals, its plasma frequencies missed the measured ones by 13% in the median and were mostly too high, most of all in the magnets Fe and FeSn, at 1.7 and 2.6 times the measured."}, "notes": ["BoltzTraP2 interpolated the bands from 902 irreducible k-points. The sums over the Fermi surface are at 300 K, without spin–orbit coupling. The plasma frequency is Drude's, unscreened. All electrons are taken to have one mean free path λ, which isn't calculated. Correlations that make electrons heavier are left out."], "values": {"plasma_frequency_eV": 2.43, "rms_fermi_velocity_1e5_m_per_s": 4.33, "resistivity_times_mean_free_path_1e-16_ohm_m2": 37.8, "lowest_plasma_frequency_eV": 2.16, "highest_plasma_frequency_eV": 2.63, "resistivity_times_mean_free_path_along_best_axis_1e-16_ohm_m2": 33.1, "resistivity_times_mean_free_path_along_worst_axis_1e-16_ohm_m2": 49.2}, "structure": {"cell": {"a": 7.204, "b": 9.005, "c": 7.395, "beta": 90.03}, "sites": [["Sr", "2m", 0.2644, 0, 0.6804], ["Sr", "2n", 0.2621, 0.5, 0.6835], ["Sr", "4o", 0.223, 0.2525, 0.171], ["Pd", "1a", 0, 0, 0], ["Pt", "1b", 0, 0.5, 0], ["Au", "2l", 0.5, 0.2511, 0.5]], "relaxed_in": "r²SCAN", "starting_structure": "a calculated one from the Alexandria database"}, "ground_state": {"method": "r²SCAN", "program": "dft", "energy_above_hull_meV_per_atom": 9, "magnetic_order": "none"}, "notes_on_the_results": {"notes": ["The plasma frequency is 2.63 eV at 9° from [10−1], 2.49 at 8° from [101] and 2.16 along b, with a root mean square of 2.43. On their own k-mesh, these sums have 0.48 states per eV and atom at the Fermi level.", "The resistivity times λ is 33.1 × 10⁻¹⁶ Ω m² at 21° from a, 34.8 at 21° from the normal to the ab plane and 49.2 along b, with a harmonic mean of 37.8."]}, "run_times": {"this_property": ["r²SCAN single point with band energies, 7 runs (12 atoms, 96 k-points): from 14 s (bands at 52 k-points) to 68 s (bands at 902 k-points) on 16 vCPUs (AMD EPYC), summing to 4.0 min.", "BoltzTraP2, band interpolation and Boltzmann transport, 4 runs (12 atoms): from 2 s (5 bands, 52 irreducible k-points) to 5 s (8 bands, 902 irreducible k-points) on 4 vCPUs (AMD EPYC), summing to 12 s.", "Together these used 65 vCPU-minutes."]}}